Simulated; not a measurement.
{"formula": "BaCa2MgAg4", "space_group": "R-3m", "property": "plasma frequency and Fermi velocity", "method": {"name": "r²SCAN", "program": "The DFT code and BoltzTraP2 26.3.1", "known_error": "In our tests on 28 metals, its plasma frequencies missed the measured ones by 13% in the median and were mostly too high, most of all in the magnets Fe and FeSn, at 1.7 and 2.6 times the measured."}, "notes": ["BoltzTraP2 interpolated the bands from 290 irreducible k-points. The sums over the Fermi surface are at 300 K, without spin–orbit coupling. The plasma frequency is Drude's, unscreened. All electrons are taken to have one mean free path λ, which isn't calculated. Correlations that make electrons heavier are left out."], "values": {"plasma_frequency_eV": 3.79, "rms_fermi_velocity_1e5_m_per_s": 5.11, "resistivity_times_mean_free_path_1e-16_ohm_m2": 18.6, "lowest_plasma_frequency_eV": 3.48, "highest_plasma_frequency_eV": 3.94, "resistivity_times_mean_free_path_along_best_axis_1e-16_ohm_m2": 17.2, "resistivity_times_mean_free_path_along_worst_axis_1e-16_ohm_m2": 22.4}, "structure": {"cell": {"a": 5.115, "c": 28.934}, "sites": [["Ba", "3a", 0, 0, 0], ["Ca", "6c", 0, 0, 0.2315], ["Mg", "3b", 0, 0, 0.5], ["Ag", "6c", 0, 0, 0.1257], ["Ag", "6c", 0, 0, 0.4052]], "relaxed_in": "r²SCAN", "starting_structure": "a calculated one from the Alexandria database"}, "ground_state": {"method": "r²SCAN", "program": "dft", "energy_above_hull_meV_per_atom": 79, "magnetic_order": "none"}, "notes_on_the_results": {"notes": ["The plasma frequency is 3.94 eV in the ab plane and 3.48 along c, with a root mean square of 3.79. On their own k-mesh, these sums have 0.58 states per eV and atom at the Fermi level.", "The resistivity times λ is 17.2 × 10⁻¹⁶ Ω m² in the ab plane and 22.4 along c, with a harmonic mean of 18.6."]}, "run_times": {"this_property": ["r²SCAN single point with band energies (8 atoms, 256 k-points, bands at 48 k-points): 27 s on 4 vCPUs (AMD EPYC).", "r²SCAN single point with band energies, 4 runs (8 atoms, 256 k-points): from 10 s (bands at 132 k-points) to 19 s (bands at 320 k-points) on 16 vCPUs (AMD EPYC), summing to 53 s.", "BoltzTraP2, band interpolation and Boltzmann transport, 3 runs (8 atoms, 5 bands): from 4 s (48 irreducible k-points) to 6 s (132 irreducible k-points) on 4 vCPUs (Intel Xeon), summing to 15 s.", "Together these used 17 vCPU-minutes."]}}